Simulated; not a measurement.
{"fragment": "H2", "formula": "H2", "covered_by": "Al(CH3)*, 7 in the cell, or 7.5 a nm²", "face": "NiAl(110)", "about": "Part of a network of reactions for the thermal atomic layer deposition of NiAl on itself. The slab was cut from the crystal at rev-vdW-DF2's lattice (a = 2.881 Å), and is 6.2 Å thick, with its lowest 50% of atoms held and Al and Ni outermost. In rev-vdW-DF2 it had the lowest surface energy of 8 endings of 5 low-index faces that aren't polar, each in its smallest cell, at chemical potentials midway between those of the film's equilibria with its two neighbouring solids. In rev-vdW-DF2's tests of this slab with Cl, CO and an adatom, a finer k-mesh than the energies' moved an energy of adsorption by up to 0.02 eV (1.2%), a wider cell (where the site was the same) by 0.01 eV (1.1%), and more held layers by 0.04 eV (2.9%), where the percentages are of those energies' mean size.", "method": "Plane-wave PAW DFT in our DFT code. rev-vdW-DF2 made the structures and vibrations, from starts that learned potentials proposed, and r²SCAN+rVV10, optB88-vdW and RPBE are single points on those structures. optB88-vdW is close kin to rev-vdW-DF2, so their agreement shows little. RPBE has no dispersion, so it binds large fragments too weakly, to the slab and to each other. A star marks what is adsorbed. Energies are electronic, with no zero-point energy unless they say so. PET-MAD ran with D3 dispersion. The slab is Al32Ni32, with its lowest 32 atoms held, in a cell of 0.94 nm² by 25 Å, with a dipole correction. Its k-mesh is 2×2 shifted for structures and 3×3 for energies, which are extrapolated from a Gaussian smearing of 0.2 eV. Each energy had a search for lower electronic states. rev-vdW-DF2's also tested for a magnet, and the other methods have spin only where it found one. In a bond or a structure the slab's atoms are marked (s) and the layer's (l), and z is from the slab's highest atom under the layer alone. Atoms count as bonded within 1.22 times the sum of their covalent radii plus 0.1 Å, and hollows of different stacking aren't told apart. Wavenumbers are with the slab held still, so by the reduced mass the stretch of a bond to one of its atoms is too low, by up to about half where that atom is much the lighter. The layer is held still too, so the stretch of a heavy atom's bond to one of its light atoms can be several times too low. The layer's copies are spectators, and whatever the equation names is added to them. Every structure has that same count, which stay whole on the slab but are arranged anew, and its energy is taken against the layer alone, as its own search arranged it, which needn't be the lowest way. What is added can squeeze the spectators into the rest of a small cell, which can cost more than on a wide face at this coverage. Only a metal atom that is added, bare or in a complex, may bond to spectators, and not if one of its ligands is their like. Any other bond to one counts as another species, and so as another step. Whether such a layer would form, or last at a process's temperature, isn't tested here.", "the_layer_alone_in_rev-vdW-DF2": {"copies_by_their_bonds": {"Al to 2 Al and 2 Ni": 7}, "contacts_of_bonding_length_between_copies": {"Al–Al": 6}}, "known_errors": ["Against 9 binding energies of H, O and small molecules on Ru, Rh and Ir, derived from measurements, the mean absolute error was 0.33 eV (29% of the mean size) in rev-vdW-DF2, 0.49 (43%) in r²SCAN+rVV10, 0.33 (29%) in optB88-vdW and 0.29 (25%) in RPBE. In rev-vdW-DF2, all of them were too strong. RPBE's error is mostly that of NH₃ and two alkanes, which it binds too weakly or not at all. In rev-vdW-DF2, 7 differences between them of over 0.2 eV (0.61 on average) were 25% off, and 100% had the right sign. So rev-vdW-DF2 missed our pass mark (0.2 eV and 25%, with differences under 50% off and 85% right in sign). Trends between faces are barely tested. No measured case had a halogen, a precursor or a large ligand, or was on Mo or a compound.", "That check is of clean faces. Among spectators only two values were checked, water's binding among O on Ru and CO's barrier to burning among O on Rh (with 0.44 of a layer, against the measured 0.5), and the mean absolute error was 0.18 eV (20% of the mean size) in rev-vdW-DF2, 0.33 (37%) in r²SCAN+rVV10, 0.18 (21%) in optB88-vdW and 0.27 (30%) in RPBE. These are too few for a pass.", "A lower arrangement may exist. A fragment that is no step's reactant has seldom had such a start.", "Of 161 random states and tops on covered faces, a search twice as long from another seed found one lower by over 0.1 eV for 29 (18%), by 1.12 eV at most, and only a higher one for 25. It found one for 1 of the 2 that had none.", "In 14 random cases with no spin in the narrower cells, VASP's r²SCAN+rVV10 gave the saddles' heights over their two ends within 0.008 eV of this program's on average (1.0% of their mean size), and 0.04 eV at worst."], "search": "The learned potential PET-MAD relaxed 56 starts, and then 32 changes to the lowest. The starts brought the free molecule down onto the layer or into a hole in it, or took its poses from the clean face, so a lower form may lie behind a barrier. Another learned potential relaxed the lowest again. DFT relaxed 5 of the proposed structures.", "reaction": "H2(g) → H2*", "its_energy_eV": {"covered": {"rev-vdW-DF2": -0.06, "r²SCAN+rVV10": -0.05, "optB88-vdW": -0.08, "RPBE": 0.01, "range": "0.09 eV, of values near zero (0.03 eV without RPBE)", "signs": "too near zero to tell"}, "clean": {"rev-vdW-DF2": -0.04, "r²SCAN+rVV10": -0.04, "optB88-vdW": -0.05, "RPBE": 0.01}}, "rise_from_the_clean_face_eV": {"rev-vdW-DF2": -0.02, "r²SCAN+rVV10": -0.01, "optB88-vdW": -0.02, "RPBE": 0.01, "range": "0.03 eV, of values near zero (0.01 eV without RPBE)", "signs": "too near zero to tell"}, "in_rev-vdW-DF2": {"bonded": "it lies clear of the slab", "bonded_on_the_clean_face": "no bond to the slab", "bonds_to_the_slab_Å": "none, and the nearest contact is 5.98 Å", "own_bonds_Å": {"H1–H2": 0.75}, "bader_charge_e": -0.0, "bader_charges_e": {"H1": -0.0, "H2": -0.0}, "work_function_eV": {"the_layer_alone": 4.16, "with_it": 4.16}, "wavenumbers_cm-1": "55 99 110 146 178 4282", "to_the_nearest_spectators_Å": ["H1–H(l) 2.73", "H2–H(l) 2.75", "H1–H(l) 2.83"], "structure_Å": "H1 0.00 0.00 5.97; H2 0.31 0.68 5.91; H(l) -0.05 -1.88 3.99; H(l) 2.19 1.27 4.00; H(l) 2.13 -1.06 4.44"}, "run_times": ["a search for a fragment's layers with the learned potential PET-MAD (119 atoms): 1,716 s on 16 vCPUs (AMD EPYC).", "anneals by molecular dynamics, and relaxations with a learned potential, and not DFT (99 atoms): 144 s on one shared H100.", "relaxations with a learned potential, and not DFT, 2 runs (99 to 101 atoms): 1 to 2 s each on one shared H100.", "rev-vdW-DF2 relaxation of a slab in our DFT code, 8 runs (99 to 101 atoms): 69 to 221 s each on 16 vCPUs (AMD EPYC, Intel Xeon).", "rev-vdW-DF2 single point on a slab in our DFT code, with a search for lower electronic states, 3 runs (99 to 101 atoms): 36 to 204 s each on 16 vCPUs (AMD EPYC).", "a search for a fragment's poses with the learned potential PET-MAD (66 atoms): 73 s on 16 vCPUs (AMD EPYC).", "a search for a fragment's poses among spectators with the learned potential PET-MAD (101 atoms): 374 s on 16 vCPUs (AMD EPYC).", "r²SCAN+rVV10 single point on a slab in our DFT code, with a search for lower electronic states, 2 runs (99 to 101 atoms): 129 to 145 s each on 16 vCPUs (AMD EPYC, Intel Xeon).", "optB88-vdW single point on a slab in our DFT code, with a search for lower electronic states, 2 runs (99 to 101 atoms): 33 to 37 s each on 16 vCPUs (AMD EPYC).", "RPBE single point on a slab in our DFT code, with a search for lower electronic states, 2 runs (99 to 101 atoms): 22 to 52 s each on 16 vCPUs (AMD EPYC, Intel Xeon).", "rev-vdW-DF2 force constants of an adsorbate by finite differences in our DFT code (101 atoms): 404 s on 16 vCPUs (Intel Xeon)."]}